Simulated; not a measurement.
{"material": "amorphous CaSnO₃ on 4H-SiC", "family": "amorphous insulators on GaN and silicon carbide", "design": {"channel": "4H-SiC", "host": "Sn", "guest": "Ca", "share": 0.5, "nitrogen": 0}, "what": "one periodic stack of amorphous CaSnO₃ and 4H-SiC(0001), with two interfaces", "formula": "Ca21Sn21C120H24O75Si120", "method": "Quenched from the melt with the learned potential PET-MAD, and partly relaxed in r²SCAN with the channel's inner planes held. The barriers use this stack's line-up, HSE06 edges for the channel, and dielectric-dependent PBE0 edges for the vibrating glass. The channel is two mirrored halves, whose backs are capped with hydrogen and face each other across a gap.", "check_against_measurements": {"summary": "Barriers for holes were compared with 18 photoemission values from three groups, mostly of simple oxides on GaN. A change of insulator within one group's values was 0.63 eV off, against 1.03 eV for predicting no change, but among the metal oxides alone it was hardly better than predicting no change. Barriers for electrons failed the same check (1.6 eV off, no better than no change), and oxynitrides, the interface's own dipole and the other properties are unchecked.", "properties": {"barrier for holes": {"bar": "missed, with an error in a change of 0.63 eV, where 0.5 was allowed and predicting no change gives 1.03", "least_change_taken_as_resolved": "0.65 eV"}}, "failed": {"barrier for electrons": "an error in a change of 1.63 eV, against a bar of 0.50 and 1.60 for predicting no change"}}, "known_limit": "Against 12 measured cases on GaN and SiC, ten of this method's conduction edges were within about 0.8 eV, as often high as low. MgO's was about 3 eV too low, and that of an oxide of Al and Ti 1.5 eV too high. So a change in the barrier for electrons between insulators was no better than predicting none.", "caveats": ["By our own rule, a cell is partly crystallised if its cations' strongest Bragg peak is over half a perfect crystal's. Glassy ones have 0.15 to 0.4 of it, and some lie between.", "The hybrid's gaps of these glasses can miss those of real films by about 2 eV either way. Silica's is 9.9 eV against a measured 8.9 (Afanas'ev and Stesmans, 2000), and MgO's barriers on GaN are 2.3 eV for holes and 0.1 for electrons, against a measured 1.2 and 2.8 (Supardan and colleagues, 2019)."], "quench_ps": 13.8, "partly_crystallised": false, "strongest_bragg_peak_of_the_cations": 0.286, "barriers_ev": {"electrons": -0.629, "holes": 1.66}, "r2scan_gap_at_one_k_point_ev": 1.652, "largest_force_left_ev_angstrom": 0.297, "structure_from_learned_potential": {"lattice_angstrom": [[9.228, 5.328, 0.0], [-9.228, 5.328, 0.0], [0.0, 0.0, 47.415]], "sites_fractional": [["Si", 0.9994, 0.5026, 0.5767], ["Si", 0.1738, 0.8419, 0.5789], ["Si", 0.9941, 0.0002, 0.5791], ["Si", 0.1668, 0.3352, 0.5773], ["Si", 0.3344, 0.6676, 0.5779], ["Si", 0.3356, 0.1664, 0.579], ["Si", 0.4983, 0.5012, 0.5778], ["Si", 0.6678, 0.8418, 0.578], ["Si", 0.5008, 0.0051, 0.5787], ["Si", 0.6685, 0.3387, 0.5788], ["Si", 0.8372, 0.6672, 0.5772], ["Si", 0.8328, 0.1679, 0.5772], ["C", 0.1677, 0.67, 0.5653], ["C", 0.3362, 0.0043, 0.5641], ["C", 0.1665, 0.1666, 0.566], ["C", 0.3333, 0.501, 0.5643], ["C", 0.4995, 0.8361, 0.5651], ["C", 0.5002, 0.3353, 0.5653], ["C", 0.6676, 0.6703, 0.5658], ["C", 0.8329, 0.0031, 0.5639], ["C", 0.6681, 0.1713, 0.5652], ["C", 0.8337, 0.5009, 0.5638], ["C", 0.0025, 0.8371, 0.5656], ["C", 0.0003, 0.3352, 0.5646], ["Si", 0.1669, 0.6676, 0.5251], ["Si", 0.3338, 0.0008, 0.5249], ["Si", 0.1667, 0.1662, 0.5255], ["Si", 0.3334, 0.5001, 0.5247], ["Si", 0.4998, 0.834, 0.5252], ["Si", 0.4999, 0.3332, 0.5252], ["Si", 0.6667, 0.6674, 0.5253], ["Si", 0.8332, 0.0004, 0.5246], ["Si", 0.6667, 0.1675, 0.5252], ["Si", 0.8331, 0.4998, 0.5245], ["Si", 0.0008, 0.8344, 0.5254], ["Si", 0.9999, 0.3335, 0.5247], ["C", 0.1667, 0.5, 0.5117], ["C", 0.3333, 0.8333, 0.5117], ["C", 0.1667, 1.0, 0.5117], ["C", 0.3333, 0.3333, 0.5117], ["C", 0.5, 0.6667, 0.5117], ["C", 0.5, 0.1667, 0.5117], ["C", 0.6667, 0.5, 0.5117], ["C", 0.8333, 0.8333, 0.5117], ["C", 0.6667, 1.0, 0.5117], ["C", 0.8333, 0.3333, 0.5117], ["C", 0.0, 0.6667, 0.5117], ["C", 0.0, 0.1667, 0.5117], ["Si", 0.1667, 0.5, 0.4718], ["Si", 0.3333, 0.8333, 0.4718], ["Si", 0.1667, 1.0, 0.4718], ["Si", 0.3333, 0.3333, 0.4718], ["Si", 0.5, 0.6667, 0.4718], ["Si", 0.5, 0.1667, 0.4718], ["Si", 0.6667, 0.5, 0.4718], ["Si", 0.8333, 0.8333, 0.4718], ["Si", 0.6667, 1.0, 0.4718], ["Si", 0.8333, 0.3333, 0.4718], ["Si", 0.0, 0.6667, 0.4718], ["Si", 0.0, 0.1667, 0.4718], ["C", 0.1667, 0.6667, 0.4585], ["C", 0.3333, 0.0, 0.4585], ["C", 0.1667, 0.1667, 0.4585], ["C", 0.3333, 0.5, 0.4585], ["C", 0.5, 0.8333, 0.4585], ["C", 0.5, 0.3333, 0.4585], ["C", 0.6667, 0.6667, 0.4585], ["C", 0.8333, 0.0, 0.4585], ["C", 0.6667, 0.1667, 0.4585], ["C", 0.8333, 0.5, 0.4585], ["C", 0.0, 0.8333, 0.4585], ["C", 0.0, 0.3333, 0.4585], ["Si", 0.1667, 0.6667, 0.4186], ["Si", 0.3333, 0.0, 0.4186], ["Si", 0.1667, 0.1667, 0.4186], ["Si", 0.3333, 0.5, 0.4186], ["Si", 0.5, 0.8333, 0.4186], ["Si", 0.5, 0.3333, 0.4186], ["Si", 0.6667, 0.6667, 0.4186], ["Si", 0.8333, 0.0, 0.4186], ["Si", 0.6667, 0.1667, 0.4186], ["Si", 0.8333, 0.5, 0.4186], ["Si", 0.0, 0.8333, 0.4186], ["Si", 0.0, 0.3333, 0.4186], ["C", 1.0, 0.5, 0.4055], ["C", 0.1667, 0.8333, 0.4055], ["C", 0.0, 0.0, 0.4055], ["C", 0.1667, 0.3333, 0.4055], ["C", 0.3333, 0.6667, 0.4055], ["C", 0.3333, 0.1667, 0.4055], ["C", 0.5, 0.5, 0.4055], ["C", 0.6667, 0.8333, 0.4055], ["C", 0.5, 1.0, 0.4055], ["C", 0.6667, 0.3333, 0.4055], ["C", 0.8333, 0.6667, 0.4055], ["C", 0.8333, 0.1667, 0.4055], ["Si", 1.0, 0.5, 0.3656], ["Si", 0.1667, 0.8333, 0.3656], ["Si", 0.0, 0.0, 0.3656], ["Si", 0.1667, 0.3333, 0.3656], ["Si", 0.3333, 0.6667, 0.3656], ["Si", 0.3333, 0.1667, 0.3656], ["Si", 0.5, 0.5, 0.3656], ["Si", 0.6667, 0.8333, 0.3656], ["Si", 0.5, 1.0, 0.3656], ["Si", 0.6667, 0.3333, 0.3656], ["Si", 0.8333, 0.6667, 0.3656], ["Si", 0.8333, 0.1667, 0.3656], ["C", 0.1667, 0.6667, 0.3523], ["C", 0.3333, 0.0, 0.3523], ["C", 0.1667, 0.1667, 0.3523], ["C", 0.3333, 0.5, 0.3523], ["C", 0.5, 0.8333, 0.3523], ["C", 0.5, 0.3333, 0.3523], ["C", 0.6667, 0.6667, 0.3523], ["C", 0.8333, 0.0, 0.3523], ["C", 0.6667, 0.1667, 0.3523], ["C", 0.8333, 0.5, 0.3523], ["C", 0.0, 0.8333, 0.3523], ["C", 0.0, 0.3333, 0.3523], ["H", 0.1667, 0.6667, 0.3297], ["H", 0.3333, 0.0, 0.3297], ["H", 0.1667, 0.1667, 0.3297], ["H", 0.3333, 0.5, 0.3297], ["H", 0.5, 0.8333, 0.3297], ["H", 0.5, 0.3333, 0.3297], ["H", 0.6667, 0.6667, 0.3297], ["H", 0.8333, 0.0, 0.3297], ["H", 0.6667, 0.1667, 0.3297], ["H", 0.8333, 0.5, 0.3297], ["H", 0.0, 0.8333, 0.3297], ["H", 0.0, 0.3333, 0.3297], ["Si", 0.0028, 0.5097, 0.0], ["Si", 0.1711, 0.839, 0.9979], ["Si", 0.9959, 0.9963, 0.9984], ["Si", 0.1573, 0.3312, 0.9968], ["Si", 0.3368, 0.6728, 0.9969], ["Si", 0.3332, 0.1703, 0.9976], ["Si", 0.5003, 0.5009, 0.0077], ["Si", 0.6662, 0.8358, 0.0001], ["Si", 0.502, 0.0069, 0.9989], ["Si", 0.6755, 0.3375, 0.0003], ["Si", 0.8303, 0.6642, 0.002], ["Si", 0.833, 0.1682, 0.9998], ["C", 0.1724, 0.6723, 0.0125], ["C", 0.3344, 0.006, 0.0128], ["C", 0.1636, 0.1675, 0.011], ["C", 0.3305, 0.4994, 0.0109], ["C", 0.5001, 0.8361, 0.0124], ["C", 0.5028, 0.3345, 0.0127], ["C", 0.6656, 0.6691, 0.0147], ["C", 0.8336, 0.0007, 0.0131], ["C", 0.6688, 0.1697, 0.0138], ["C", 0.8354, 0.5031, 0.0147], ["C", 0.9992, 0.8328, 0.0126], ["C", 0.9996, 0.3378, 0.0126], ["Si", 0.1684, 0.6686, 0.0524], ["Si", 0.3331, 0.0008, 0.0523], ["Si", 0.1653, 0.1661, 0.0519], ["Si", 0.3316, 0.4998, 0.053], ["Si", 0.4994, 0.8342, 0.0524], ["Si", 0.5003, 0.3321, 0.0535], ["Si", 0.6671, 0.6678, 0.0544], ["Si", 0.8335, 0.0004, 0.0528], ["Si", 0.6672, 0.1669, 0.053], ["Si", 0.8343, 0.5003, 0.0537], ["Si", 0.0007, 0.8337, 0.0526], ["Si", 0.9998, 0.3338, 0.0525], ["C", 0.1667, 0.5, 0.0663], ["C", 0.3333, 0.8333, 0.0663], ["C", 0.1667, 1.0, 0.0663], ["C", 0.3333, 0.3333, 0.0663], ["C", 0.5, 0.6667, 0.0663], ["C", 0.5, 0.1667, 0.0663], ["C", 0.6667, 0.5, 0.0663], ["C", 0.8333, 0.8333, 0.0663], ["C", 0.6667, 1.0, 0.0663], ["C", 0.8333, 0.3333, 0.0663], ["C", 0.0, 0.6667, 0.0663], ["C", 0.0, 0.1667, 0.0663], ["Si", 0.1667, 0.5, 0.1062], ["Si", 0.3333, 0.8333, 0.1062], ["Si", 0.1667, 1.0, 0.1062], ["Si", 0.3333, 0.3333, 0.1062], ["Si", 0.5, 0.6667, 0.1062], ["Si", 0.5, 0.1667, 0.1062], ["Si", 0.6667, 0.5, 0.1062], ["Si", 0.8333, 0.8333, 0.1062], ["Si", 0.6667, 1.0, 0.1062], ["Si", 0.8333, 0.3333, 0.1062], ["Si", 0.0, 0.6667, 0.1062], ["Si", 0.0, 0.1667, 0.1062], ["C", 0.1667, 0.6667, 0.1195], ["C", 0.3333, 0.0, 0.1195], ["C", 0.1667, 0.1667, 0.1195], ["C", 0.3333, 0.5, 0.1195], ["C", 0.5, 0.8333, 0.1195], ["C", 0.5, 0.3333, 0.1195], ["C", 0.6667, 0.6667, 0.1195], ["C", 0.8333, 0.0, 0.1195], ["C", 0.6667, 0.1667, 0.1195], ["C", 0.8333, 0.5, 0.1195], ["C", 0.0, 0.8333, 0.1195], ["C", 0.0, 0.3333, 0.1195], ["Si", 0.1667, 0.6667, 0.1593], ["Si", 0.3333, 0.0, 0.1593], ["Si", 0.1667, 0.1667, 0.1593], ["Si", 0.3333, 0.5, 0.1593], ["Si", 0.5, 0.8333, 0.1593], ["Si", 0.5, 0.3333, 0.1593], ["Si", 0.6667, 0.6667, 0.1593], ["Si", 0.8333, 0.0, 0.1593], ["Si", 0.6667, 0.1667, 0.1593], ["Si", 0.8333, 0.5, 0.1593], ["Si", 0.0, 0.8333, 0.1593], ["Si", 0.0, 0.3333, 0.1593], ["C", 1.0, 0.5, 0.1725], ["C", 0.1667, 0.8333, 0.1725], ["C", 0.0, 0.0, 0.1725], ["C", 0.1667, 0.3333, 0.1725], ["C", 0.3333, 0.6667, 0.1725], ["C", 0.3333, 0.1667, 0.1725], ["C", 0.5, 0.5, 0.1725], ["C", 0.6667, 0.8333, 0.1725], ["C", 0.5, 1.0, 0.1725], ["C", 0.6667, 0.3333, 0.1725], ["C", 0.8333, 0.6667, 0.1725], ["C", 0.8333, 0.1667, 0.1725], ["Si", 1.0, 0.5, 0.2124], ["Si", 0.1667, 0.8333, 0.2124], ["Si", 0.0, 0.0, 0.2124], ["Si", 0.1667, 0.3333, 0.2124], ["Si", 0.3333, 0.6667, 0.2124], ["Si", 0.3333, 0.1667, 0.2124], ["Si", 0.5, 0.5, 0.2124], ["Si", 0.6667, 0.8333, 0.2124], ["Si", 0.5, 1.0, 0.2124], ["Si", 0.6667, 0.3333, 0.2124], ["Si", 0.8333, 0.6667, 0.2124], ["Si", 0.8333, 0.1667, 0.2124], ["C", 0.1667, 0.6667, 0.2257], ["C", 0.3333, 0.0, 0.2257], ["C", 0.1667, 0.1667, 0.2257], ["C", 0.3333, 0.5, 0.2257], ["C", 0.5, 0.8333, 0.2257], ["C", 0.5, 0.3333, 0.2257], ["C", 0.6667, 0.6667, 0.2257], ["C", 0.8333, 0.0, 0.2257], ["C", 0.6667, 0.1667, 0.2257], ["C", 0.8333, 0.5, 0.2257], ["C", 0.0, 0.8333, 0.2257], ["C", 0.0, 0.3333, 0.2257], ["H", 0.1667, 0.6667, 0.2483], ["H", 0.3333, 0.0, 0.2483], ["H", 0.1667, 0.1667, 0.2483], ["H", 0.3333, 0.5, 0.2483], ["H", 0.5, 0.8333, 0.2483], ["H", 0.5, 0.3333, 0.2483], ["H", 0.6667, 0.6667, 0.2483], ["H", 0.8333, 0.0, 0.2483], ["H", 0.6667, 0.1667, 0.2483], ["H", 0.8333, 0.5, 0.2483], ["H", 0.0, 0.8333, 0.2483], ["H", 0.0, 0.3333, 0.2483], ["Ca", 0.4952, 0.3249, 0.6471], ["Sn", 0.0141, 0.8331, 0.6863], ["Sn", 0.6462, 0.633, 0.7006], ["O", 0.8385, 0.3474, 0.6599], ["Ca", 0.8515, 0.8809, 0.8202], ["O", 0.669, 0.9906, 0.67], ["Sn", 0.4904, 0.8535, 0.8249], ["Ca", 0.1726, 0.182, 0.8712], ["Ca", 0.4094, 0.1263, 0.8026], ["Sn", 0.4949, 0.8222, 0.692], ["O", 0.9866, 0.9801, 0.9634], ["O", 0.1668, 0.2963, 0.7376], ["O", 0.8403, 0.1676, 0.6123], ["O", 0.8484, 0.6832, 0.7144], ["O", 0.2772, 0.1417, 0.7648], ["O", 0.7523, 0.1474, 0.9097], ["Sn", 0.9882, 0.3328, 0.6372], ["O", 0.1329, 0.7075, 0.8814], ["O", 0.6283, 0.242, 0.7359], ["O", 0.5128, 0.0217, 0.9656], ["O", 0.3955, 0.9591, 0.9114], ["O", 0.6743, 0.8594, 0.6125], ["O", 0.3404, 0.1614, 0.6137], ["O", 0.9832, 0.1775, 0.6616], ["Sn", 0.017, 0.3448, 0.7587], ["O", 0.5124, 0.6584, 0.6673], ["Ca", 0.352, 0.4066, 0.7695], ["O", 0.1348, 0.767, 0.7617], ["Sn", 0.957, 0.7718, 0.751], ["O", 0.27, 0.9814, 0.8437], ["O", 0.5438, 0.9496, 0.8621], ["O", 0.9229, 0.3788, 0.7939], ["O", 0.3384, 0.1628, 0.8959], ["Sn", 0.8239, 0.5044, 0.641], ["Ca", 0.6387, 0.9581, 0.7583], ["O", 0.1776, 0.8501, 0.9643], ["Ca", 0.5738, 0.9198, 0.9316], ["O", 0.8788, 0.0992, 0.8366], ["Sn", 0.1756, 0.6511, 0.7315], ["O", 0.0368, 0.1701, 0.9079], ["O", 0.9477, 0.6975, 0.8265], ["Ca", 0.8079, 0.0111, 0.8805], ["O", 0.634, 0.7932, 0.7182], ["Ca", 0.1566, 0.1407, 0.642], ["O", 0.3306, 0.6558, 0.6123], ["O", 0.1105, 0.2661, 0.791], ["O", 0.8498, 0.8537, 0.6663], ["Ca", 0.7618, 0.4518, 0.8176], ["O", 0.6701, 0.822, 0.9661], ["O", 0.6733, 0.5204, 0.6668], ["Ca", 0.1069, 0.6369, 0.8007], ["Ca", 0.5245, 0.1991, 0.9349], ["Ca", 0.341, 0.042, 0.7201], ["O", 0.9878, 0.9403, 0.8639], ["Ca", 0.3424, 0.4851, 0.9365], ["O", 0.9458, 0.9102, 0.7774], ["Sn", 0.37, 0.0002, 0.6429], ["O", 0.1587, 0.49, 0.6575], ["O", 0.989, 0.4953, 0.6121], ["O", 0.1446, 0.337, 0.9623], ["O", 0.3231, 0.6344, 0.7091], ["O", 0.8303, 0.5792, 0.7705], ["Ca", 0.1781, 0.3883, 0.6971], ["O", 0.4839, 0.9694, 0.7932], ["Ca", 0.1846, 0.0187, 0.9332], ["Sn", 0.345, 0.519, 0.64], ["O", 0.5087, 0.0196, 0.6124], ["O", 0.5801, 0.2341, 0.8496], ["Sn", 0.0041, 0.2955, 0.8242], ["O", 0.9672, 0.4412, 0.9161], ["Sn", 0.0738, 0.1011, 0.7572], ["O", 0.2815, 0.571, 0.902], ["O", 0.3437, 0.1902, 0.9637], ["O", 0.8872, 0.1279, 0.7527], ["Sn", 0.4332, 0.0619, 0.8738], ["O", 0.001, 0.5328, 0.9662], ["O", 0.6929, 0.3508, 0.9665], ["O", 0.9737, 0.9999, 0.6132], ["O", 0.0057, 0.4467, 0.7236], ["O", 0.7958, 0.6438, 0.9678], ["O", 0.7147, 0.8308, 0.911], ["Sn", 0.8139, 0.9999, 0.6436], ["O", 0.1639, 0.3419, 0.6124], ["Sn", 0.9479, 0.2554, 0.9319], ["O", 0.9747, 0.6662, 0.6617], ["Sn", 0.8256, 0.81, 0.9408], ["O", 0.5526, 0.3717, 0.7899], ["Ca", 0.1671, 0.6874, 0.6432], ["O", 0.3707, 0.8342, 0.6615], ["O", 0.3436, 0.6671, 0.9626], ["Sn", 0.6541, 0.4155, 0.7529], ["O", 0.6716, 0.3564, 0.6133], ["O", 0.2868, 0.6851, 0.8322], ["O", 0.1846, 0.3796, 0.849], ["O", 0.192, 0.9854, 0.6658], ["O", 0.9463, 0.7321, 0.9225], ["Ca", 0.1932, 0.7059, 0.9296], ["Ca", 0.6872, 0.6898, 0.6354], ["O", 0.1975, 0.8582, 0.6127], ["Sn", 0.0737, 0.8184, 0.8577], ["O", 0.9733, 0.4429, 0.8484], ["Ca", 0.6891, 0.1839, 0.6946], ["O", 0.4852, 0.1496, 0.6717], ["O", 0.5024, 0.9626, 0.7205], ["O", 0.0536, 0.958, 0.7242], ["O", 0.316, 0.3523, 0.6633], ["O", 0.6235, 0.8001, 0.8079], ["O", 0.4901, 0.5012, 0.6129], ["O", 0.2017, 0.5472, 0.7666], ["O", 0.8321, 0.1595, 0.9658], ["Ca", 0.7779, 0.3312, 0.8813], ["O", 0.1619, 0.7934, 0.7063], ["Sn", 0.1832, 0.5568, 0.8664], ["Sn", 0.8443, 0.5166, 0.9388], ["O", 0.6835, 0.4187, 0.9122], ["O", 0.8412, 0.655, 0.6113], ["O", 0.5376, 0.4806, 0.7301]]}, "structure_after_r2scan": {"lattice_angstrom": [[9.228, 5.328, 0.0], [-9.228, 5.328, 0.0], [0.0, 0.0, 47.415]], "sites_fractional": [["Si", 0.9975, 0.4994, 0.5765], ["Si", 0.1719, 0.8393, 0.5786], ["Si", 0.9934, 0.9984, 0.5787], ["Si", 0.1654, 0.3322, 0.5771], ["Si", 0.3337, 0.6647, 0.578], ["Si", 0.3332, 0.1632, 0.5789], ["Si", 0.4967, 0.4979, 0.5776], ["Si", 0.6665, 0.8384, 0.5777], ["Si", 0.4997, 0.0019, 0.5784], ["Si", 0.6669, 0.3359, 0.5785], ["Si", 0.8356, 0.6649, 0.5774], ["Si", 0.831, 0.1649, 0.577], ["C", 0.1666, 0.6674, 0.5655], ["C", 0.335, 0.0017, 0.5641], ["C", 0.1654, 0.1646, 0.5658], ["C", 0.332, 0.4984, 0.5643], ["C", 0.4982, 0.8334, 0.565], ["C", 0.4986, 0.3324, 0.5654], ["C", 0.6664, 0.6674, 0.5659], ["C", 0.8316, 0.0007, 0.5637], ["C", 0.6667, 0.1687, 0.5652], ["C", 0.8326, 0.499, 0.5639], ["C", 0.001, 0.8347, 0.5656], ["C", 0.999, 0.3328, 0.5646], ["Si", 0.1668, 0.6672, 0.5252], ["Si", 0.3336, 0.0004, 0.5249], ["Si", 0.1666, 0.1659, 0.5253], ["Si", 0.3331, 0.4996, 0.5247], ["Si", 0.4995, 0.8334, 0.5251], ["Si", 0.4995, 0.3327, 0.5252], ["Si", 0.6665, 0.6668, 0.5253], ["Si", 0.8329, 1.0, 0.5245], ["Si", 0.6664, 0.1671, 0.5251], ["Si", 0.833, 0.4995, 0.5245], ["Si", 0.0005, 0.8339, 0.5253], ["Si", 0.9996, 0.333, 0.5246], ["C", 0.1667, 0.5, 0.5117], ["C", 0.3333, 0.8333, 0.5117], ["C", 0.1667, 1.0, 0.5117], ["C", 0.3333, 0.3333, 0.5117], ["C", 0.5, 0.6667, 0.5117], ["C", 0.5, 0.1667, 0.5117], ["C", 0.6667, 0.5, 0.5117], ["C", 0.8333, 0.8333, 0.5117], ["C", 0.6667, 1.0, 0.5117], ["C", 0.8333, 0.3333, 0.5117], ["C", 0.0, 0.6667, 0.5117], ["C", 0.0, 0.1667, 0.5117], ["Si", 0.1667, 0.5, 0.4718], ["Si", 0.3333, 0.8333, 0.4718], ["Si", 0.1667, 1.0, 0.4718], ["Si", 0.3333, 0.3333, 0.4718], ["Si", 0.5, 0.6667, 0.4718], ["Si", 0.5, 0.1667, 0.4718], ["Si", 0.6667, 0.5, 0.4718], ["Si", 0.8333, 0.8333, 0.4718], ["Si", 0.6667, 1.0, 0.4718], ["Si", 0.8333, 0.3333, 0.4718], ["Si", 0.0, 0.6667, 0.4718], ["Si", 0.0, 0.1667, 0.4718], ["C", 0.1667, 0.6667, 0.4585], ["C", 0.3333, 0.0, 0.4585], ["C", 0.1667, 0.1667, 0.4585], ["C", 0.3333, 0.5, 0.4585], ["C", 0.5, 0.8333, 0.4585], ["C", 0.5, 0.3333, 0.4585], ["C", 0.6667, 0.6667, 0.4585], ["C", 0.8333, 0.0, 0.4585], ["C", 0.6667, 0.1667, 0.4585], ["C", 0.8333, 0.5, 0.4585], ["C", 0.0, 0.8333, 0.4585], ["C", 0.0, 0.3333, 0.4585], ["Si", 0.1667, 0.6667, 0.4186], ["Si", 0.3333, 0.0, 0.4186], ["Si", 0.1667, 0.1667, 0.4186], ["Si", 0.3333, 0.5, 0.4186], ["Si", 0.5, 0.8333, 0.4186], ["Si", 0.5, 0.3333, 0.4186], ["Si", 0.6667, 0.6667, 0.4186], ["Si", 0.8333, 0.0, 0.4186], ["Si", 0.6667, 0.1667, 0.4186], ["Si", 0.8333, 0.5, 0.4186], ["Si", 0.0, 0.8333, 0.4186], ["Si", 0.0, 0.3333, 0.4186], ["C", 1.0, 0.5, 0.4055], ["C", 0.1667, 0.8333, 0.4055], ["C", 0.0, 0.0, 0.4055], ["C", 0.1667, 0.3333, 0.4055], ["C", 0.3333, 0.6667, 0.4055], ["C", 0.3333, 0.1667, 0.4055], ["C", 0.5, 0.5, 0.4055], ["C", 0.6667, 0.8333, 0.4055], ["C", 0.5, 1.0, 0.4055], ["C", 0.6667, 0.3333, 0.4055], ["C", 0.8333, 0.6667, 0.4055], ["C", 0.8333, 0.1667, 0.4055], ["Si", 1.0, 0.5, 0.3656], ["Si", 0.1667, 0.8333, 0.3656], ["Si", 0.0, 0.0, 0.3656], ["Si", 0.1667, 0.3333, 0.3656], ["Si", 0.3333, 0.6667, 0.3656], ["Si", 0.3333, 0.1667, 0.3656], ["Si", 0.5, 0.5, 0.3656], ["Si", 0.6667, 0.8333, 0.3656], ["Si", 0.5, 1.0, 0.3656], ["Si", 0.6667, 0.3333, 0.3656], ["Si", 0.8333, 0.6667, 0.3656], ["Si", 0.8333, 0.1667, 0.3656], ["C", 0.1667, 0.6667, 0.3523], ["C", 0.3333, 0.0, 0.3523], ["C", 0.1667, 0.1667, 0.3523], ["C", 0.3333, 0.5, 0.3523], ["C", 0.5, 0.8333, 0.3523], ["C", 0.5, 0.3333, 0.3523], ["C", 0.6667, 0.6667, 0.3523], ["C", 0.8333, 0.0, 0.3523], ["C", 0.6667, 0.1667, 0.3523], ["C", 0.8333, 0.5, 0.3523], ["C", 0.0, 0.8333, 0.3523], ["C", 0.0, 0.3333, 0.3523], ["H", 0.1667, 0.6667, 0.3297], ["H", 0.3333, 0.0, 0.3297], ["H", 0.1667, 0.1667, 0.3297], ["H", 0.3333, 0.5, 0.3297], ["H", 0.5, 0.8333, 0.3297], ["H", 0.5, 0.3333, 0.3297], ["H", 0.6667, 0.6667, 0.3297], ["H", 0.8333, 0.0, 0.3297], ["H", 0.6667, 0.1667, 0.3297], ["H", 0.8333, 0.5, 0.3297], ["H", 0.0, 0.8333, 0.3297], ["H", 0.0, 0.3333, 0.3297], ["Si", 0.0011, 0.5055, 0.0004], ["Si", 0.1697, 0.8354, 0.9974], ["Si", 0.9931, 0.9916, 0.9984], ["Si", 0.1565, 0.3286, 0.9989], ["Si", 0.3354, 0.666, 0.9973], ["Si", 0.332, 0.1682, 0.998], ["Si", 0.4994, 0.4983, 0.0081], ["Si", 0.6658, 0.8315, 0.0006], ["Si", 0.5, 0.0016, 0.999], ["Si", 0.6727, 0.3328, 0.0005], ["Si", 0.8272, 0.6576, 0.0021], ["Si", 0.8314, 0.1647, 0.9994], ["C", 0.1711, 0.6691, 0.0123], ["C", 0.3329, 0.0027, 0.0125], ["C", 0.1617, 0.1629, 0.0114], ["C", 0.3295, 0.4956, 0.0122], ["C", 0.4991, 0.832, 0.0124], ["C", 0.5014, 0.3317, 0.0129], ["C", 0.665, 0.6657, 0.0151], ["C", 0.8328, 0.9985, 0.0131], ["C", 0.667, 0.1653, 0.0136], ["C", 0.8334, 0.4982, 0.0148], ["C", 0.9972, 0.8285, 0.0121], ["C", 0.9966, 0.334, 0.013], ["Si", 0.1683, 0.6682, 0.0522], ["Si", 0.3327, 0.0001, 0.0522], ["Si", 0.1647, 0.1647, 0.0521], ["Si", 0.3318, 0.4993, 0.0534], ["Si", 0.4993, 0.8335, 0.0523], ["Si", 0.5001, 0.3319, 0.0536], ["Si", 0.6669, 0.6673, 0.0545], ["Si", 0.8334, 0.0003, 0.0528], ["Si", 0.6672, 0.1663, 0.0529], ["Si", 0.834, 0.4995, 0.0537], ["Si", 0.0003, 0.8326, 0.0524], ["Si", 0.9987, 0.333, 0.0527], ["C", 0.1667, 0.5, 0.0663], ["C", 0.3333, 0.8333, 0.0663], ["C", 0.1667, 1.0, 0.0663], ["C", 0.3333, 0.3333, 0.0663], ["C", 0.5, 0.6667, 0.0663], ["C", 0.5, 0.1667, 0.0663], ["C", 0.6667, 0.5, 0.0663], ["C", 0.8333, 0.8333, 0.0663], ["C", 0.6667, 1.0, 0.0663], ["C", 0.8333, 0.3333, 0.0663], ["C", 0.0, 0.6667, 0.0663], ["C", 0.0, 0.1667, 0.0663], ["Si", 0.1667, 0.5, 0.1062], ["Si", 0.3333, 0.8333, 0.1062], ["Si", 0.1667, 1.0, 0.1062], ["Si", 0.3333, 0.3333, 0.1062], ["Si", 0.5, 0.6667, 0.1062], ["Si", 0.5, 0.1667, 0.1062], ["Si", 0.6667, 0.5, 0.1062], ["Si", 0.8333, 0.8333, 0.1062], ["Si", 0.6667, 1.0, 0.1062], ["Si", 0.8333, 0.3333, 0.1062], ["Si", 0.0, 0.6667, 0.1062], ["Si", 0.0, 0.1667, 0.1062], ["C", 0.1667, 0.6667, 0.1195], ["C", 0.3333, 0.0, 0.1195], ["C", 0.1667, 0.1667, 0.1195], ["C", 0.3333, 0.5, 0.1195], ["C", 0.5, 0.8333, 0.1195], ["C", 0.5, 0.3333, 0.1195], ["C", 0.6667, 0.6667, 0.1195], ["C", 0.8333, 0.0, 0.1195], ["C", 0.6667, 0.1667, 0.1195], ["C", 0.8333, 0.5, 0.1195], ["C", 0.0, 0.8333, 0.1195], ["C", 0.0, 0.3333, 0.1195], ["Si", 0.1667, 0.6667, 0.1593], ["Si", 0.3333, 0.0, 0.1593], ["Si", 0.1667, 0.1667, 0.1593], ["Si", 0.3333, 0.5, 0.1593], ["Si", 0.5, 0.8333, 0.1593], ["Si", 0.5, 0.3333, 0.1593], ["Si", 0.6667, 0.6667, 0.1593], ["Si", 0.8333, 0.0, 0.1593], ["Si", 0.6667, 0.1667, 0.1593], ["Si", 0.8333, 0.5, 0.1593], ["Si", 0.0, 0.8333, 0.1593], ["Si", 0.0, 0.3333, 0.1593], ["C", 1.0, 0.5, 0.1725], ["C", 0.1667, 0.8333, 0.1725], ["C", 0.0, 0.0, 0.1725], ["C", 0.1667, 0.3333, 0.1725], ["C", 0.3333, 0.6667, 0.1725], ["C", 0.3333, 0.1667, 0.1725], ["C", 0.5, 0.5, 0.1725], ["C", 0.6667, 0.8333, 0.1725], ["C", 0.5, 1.0, 0.1725], ["C", 0.6667, 0.3333, 0.1725], ["C", 0.8333, 0.6667, 0.1725], ["C", 0.8333, 0.1667, 0.1725], ["Si", 1.0, 0.5, 0.2124], ["Si", 0.1667, 0.8333, 0.2124], ["Si", 0.0, 0.0, 0.2124], ["Si", 0.1667, 0.3333, 0.2124], ["Si", 0.3333, 0.6667, 0.2124], ["Si", 0.3333, 0.1667, 0.2124], ["Si", 0.5, 0.5, 0.2124], ["Si", 0.6667, 0.8333, 0.2124], ["Si", 0.5, 1.0, 0.2124], ["Si", 0.6667, 0.3333, 0.2124], ["Si", 0.8333, 0.6667, 0.2124], ["Si", 0.8333, 0.1667, 0.2124], ["C", 0.1667, 0.6667, 0.2257], ["C", 0.3333, 0.0, 0.2257], ["C", 0.1667, 0.1667, 0.2257], ["C", 0.3333, 0.5, 0.2257], ["C", 0.5, 0.8333, 0.2257], ["C", 0.5, 0.3333, 0.2257], ["C", 0.6667, 0.6667, 0.2257], ["C", 0.8333, 0.0, 0.2257], ["C", 0.6667, 0.1667, 0.2257], ["C", 0.8333, 0.5, 0.2257], ["C", 0.0, 0.8333, 0.2257], ["C", 0.0, 0.3333, 0.2257], ["H", 0.1667, 0.6667, 0.2483], ["H", 0.3333, 0.0, 0.2483], ["H", 0.1667, 0.1667, 0.2483], ["H", 0.3333, 0.5, 0.2483], ["H", 0.5, 0.8333, 0.2483], ["H", 0.5, 0.3333, 0.2483], ["H", 0.6667, 0.6667, 0.2483], ["H", 0.8333, 0.0, 0.2483], ["H", 0.6667, 0.1667, 0.2483], ["H", 0.8333, 0.5, 0.2483], ["H", 0.0, 0.8333, 0.2483], ["H", 0.0, 0.3333, 0.2483], ["Ca", 0.4918, 0.3193, 0.6457], ["Sn", 0.0006, 0.8206, 0.6853], ["Sn", 0.6364, 0.6129, 0.7019], ["O", 0.8351, 0.3414, 0.6595], ["Ca", 0.8688, 0.8526, 0.8188], ["O", 0.6633, 0.9779, 0.6687], ["Sn", 0.4846, 0.8107, 0.8232], ["Ca", 0.1545, 0.1529, 0.8718], ["Ca", 0.4019, 0.0785, 0.7983], ["Sn", 0.4902, 0.8088, 0.6906], ["O", 0.9791, 0.972, 0.963], ["O", 0.177, 0.2823, 0.7372], ["O", 0.8372, 0.1635, 0.6122], ["O", 0.8415, 0.6831, 0.7138], ["O", 0.2814, 0.1187, 0.7625], ["O", 0.8129, 0.1112, 0.9061], ["Sn", 0.9855, 0.327, 0.6368], ["O", 0.1461, 0.6951, 0.8826], ["O", 0.6667, 0.2242, 0.7376], ["O", 0.5087, 0.0115, 0.9656], ["O", 0.4737, 0.9901, 0.9084], ["O", 0.672, 0.8531, 0.6122], ["O", 0.3343, 0.1545, 0.6138], ["O", 0.9774, 0.1709, 0.6614], ["Sn", 0.0282, 0.3278, 0.7599], ["O", 0.5024, 0.6435, 0.667], ["Ca", 0.3625, 0.3711, 0.7691], ["O", 0.1604, 0.7617, 0.7657], ["Sn", 0.9857, 0.759, 0.7476], ["O", 0.2721, 0.9522, 0.8406], ["O", 0.541, 0.9305, 0.8571], ["O", 0.9254, 0.3497, 0.795], ["O", 0.3163, 0.1106, 0.8932], ["Sn", 0.8213, 0.4996, 0.6406], ["Ca", 0.6463, 0.9881, 0.753], ["O", 0.1773, 0.8475, 0.9636], ["Ca", 0.6134, 0.9353, 0.9344], ["O", 0.9023, 0.0765, 0.838], ["Sn", 0.189, 0.6386, 0.7356], ["O", 0.1272, 0.2099, 0.9157], ["O", 0.9477, 0.6732, 0.8282], ["Ca", 0.7538, 0.9318, 0.8734], ["O", 0.6233, 0.7761, 0.7174], ["Ca", 0.1507, 0.1269, 0.6432], ["O", 0.3306, 0.6506, 0.6125], ["O", 0.1174, 0.2417, 0.7909], ["O", 0.8509, 0.8517, 0.6641], ["Ca", 0.7493, 0.4115, 0.8228], ["O", 0.6752, 0.8144, 0.9669], ["O", 0.6702, 0.5128, 0.6668], ["Ca", 0.0914, 0.6073, 0.8022], ["Ca", 0.513, 0.1826, 0.9354], ["Ca", 0.3203, 0.0212, 0.7144], ["O", 0.9839, 0.9096, 0.8654], ["Ca", 0.3262, 0.4427, 0.9348], ["O", 0.96, 0.8873, 0.775], ["Sn", 0.3648, 0.9915, 0.6417], ["O", 0.1553, 0.4828, 0.6575], ["O", 0.9853, 0.4891, 0.6119], ["O", 0.1422, 0.3337, 0.9648], ["O", 0.3203, 0.6249, 0.7088], ["O", 0.8582, 0.5657, 0.7674], ["Ca", 0.1668, 0.3746, 0.6973], ["O", 0.4954, 0.9312, 0.7907], ["Ca", 0.1753, 0.0229, 0.9343], ["Sn", 0.3376, 0.5059, 0.6394], ["O", 0.5063, 0.0121, 0.6124], ["O", 0.5932, 0.2199, 0.8495], ["Sn", 0.0124, 0.273, 0.8248], ["O", 0.9694, 0.4139, 0.9176], ["Sn", 0.0767, 0.0824, 0.7559], ["O", 0.2867, 0.558, 0.9024], ["O", 0.3418, 0.1913, 0.9639], ["O", 0.8972, 0.1127, 0.752], ["Sn", 0.4385, 0.0446, 0.8708], ["O", 0.9998, 0.5281, 0.9665], ["O", 0.686, 0.3403, 0.9665], ["O", 0.9738, 0.9991, 0.6128], ["O", 0.0172, 0.4368, 0.726], ["O", 0.787, 0.6261, 0.9681], ["O", 0.7059, 0.7971, 0.9114], ["Sn", 0.8118, 0.9948, 0.6421], ["O", 0.1612, 0.336, 0.6124], ["Sn", 0.9738, 0.2381, 0.9331], ["O", 0.9756, 0.6567, 0.6617], ["Sn", 0.8216, 0.7876, 0.9413], ["O", 0.5661, 0.3394, 0.7886], ["Ca", 0.1644, 0.6785, 0.641], ["O", 0.3567, 0.8271, 0.663], ["O", 0.3393, 0.649, 0.9634], ["Sn", 0.6796, 0.3967, 0.7531], ["O", 0.6694, 0.3521, 0.6131], ["O", 0.2799, 0.6546, 0.8319], ["O", 0.1892, 0.3595, 0.8498], ["O", 0.1895, 0.9706, 0.6674], ["O", 0.9363, 0.7033, 0.9224], ["Ca", 0.19, 0.6813, 0.9326], ["Ca", 0.6793, 0.6824, 0.6357], ["O", 0.193, 0.8548, 0.6127], ["Sn", 0.0792, 0.798, 0.8588], ["O", 0.9736, 0.4154, 0.8497], ["Ca", 0.6801, 0.1727, 0.6915], ["O", 0.4771, 0.1423, 0.6706], ["O", 0.4899, 0.9522, 0.7176], ["O", 0.0608, 0.9563, 0.7212], ["O", 0.3103, 0.3409, 0.6633], ["O", 0.6332, 0.7571, 0.8211], ["O", 0.4865, 0.4941, 0.6128], ["O", 0.2098, 0.5279, 0.7692], ["O", 0.8302, 0.1563, 0.9649], ["Ca", 0.7864, 0.2835, 0.8833], ["O", 0.1201, 0.7583, 0.7131], ["Sn", 0.1835, 0.5344, 0.8674], ["Sn", 0.841, 0.4918, 0.9385], ["O", 0.6879, 0.3808, 0.9108], ["O", 0.8375, 0.652, 0.6117], ["O", 0.5522, 0.4544, 0.731]]}, "definitions": "The barrier for holes is the channel's valence edge less the insulator's, and that for electrons is the insulator's conduction edge less the channel's. By our own rule, the glass's valence edge passes over one filled level for every 20 anions, which in oxides usually puts it 0.2 to 0.7 eV under the highest, and with nitrogen can put it further. Its conduction edge passes over up to as many empty levels that are spread over fewer than ten atoms.", "run_times": ["r²SCAN and HSE06 on the channel's crystal (8 atoms): 8 s on 16 vCPUs (Intel Xeon).", "melt, quench and vibrations of the glass with PET-MAD, 6 runs (110 atoms): 1,600 to 2,189 s each on 4 vCPUs (AMD EPYC).", "r²SCAN relaxation of the glass in the DFT code, 6 runs (110 atoms): 118 to 710 s each on 16 vCPUs (AMD EPYC, Intel Xeon).", "levels of the glass in the DFT code, once with HSE06 and twice with dielectric-dependent PBE0, 6 runs (110 atoms): 323 to 599 s each on 16 vCPUs (AMD EPYC).", "melt and quench of the insulator on the channel with PET-MAD, 10 runs (285 atoms): 646 to 2,252 s each on 16 vCPUs (AMD EPYC, Intel Xeon).", "r²SCAN relaxation of the stack in the DFT code, 10 runs (381 atoms): 249 to 651 s each on 16 vCPUs (AMD EPYC, Intel Xeon)."]}